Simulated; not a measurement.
{"formula": "Sb4(P2Se6)3", "space_group": "P2_1/c", "property": "point defect", "of": {"defect": "O on Se's site", "site": ["Se", "4e", 0.4327, 0.1423, 0.3829]}, "method": {"name": "r²SCAN+rVV10 supercell at one k-point, searched from several starting structures in PBEsol, corrected for its size, and set against HSE06's band edges", "program": "VASP 6.6.1, with our DFT code for the band edges and the permittivity, and pydefect 0.10.1 for the correction", "known_error": "This sort of defect wasn't checked systematically, but donors' levels deeper than 0.1 eV were 0.4 eV from measured ones on average, and anion vacancies' 0.6 eV, and localised holes were up to 0.8 eV too deep; formation energies were 0.5 eV off for Schottky and Frenkel pairs, nearly all in halides, and a like calculation of neutral oxygen vacancies was 0.8 eV off."}, "notes": ["The remaining notes are on the crystal's structure and ground state.", "The gap in r²SCAN+rVV10 is typically 20 to 30% too narrow, by our tests."], "values": {"host_band_gap_eV": 2.07, "stable_charges": [1, 0, -2], "further_charges_may_be_stable": true, "transition_levels": [{"charges": "+1/0", "above_valence_band_eV": 0.05, "below_conduction_band_eV": 2.02, "kind": "hole localised at the defect"}, {"charges": "0/-2", "above_valence_band_eV": 1.65, "below_conduction_band_eV": 0.42}], "formation_energy_with_fermi_level_at_valence_band_top_eV": {"+1": 0.6, "0": 0.64, "-2": 3.94}, "formation_energy_with_fermi_level_in_mid_gap_eV": 0.64, "growth_for_these_energies": {"favours_the_defect": "most", "chemical_potentials_from_elements_at_0_K_eV": {"O": -3.04, "Se": -0.18}, "in_equilibrium_with": ["elemental P", "solid Sb₂Se₃ from the Materials Project", "solid Sb₂P₄O₁₃ (structure by analogy)"]}, "unpaired_electrons": {"+1": 1, "0": 0, "-2": 0}}, "structure": {"cell": {"a": 9.553, "b": 7.49, "c": 22.884, "beta": 113.64}, "sites": [["Sb", "4e", 0.0531, 0.0906, 0.343], ["Sb", "4e", 0.3896, 0.2129, 0.6422], ["P", "4e", 0.0752, 0.0704, 0.1439], ["P", "4e", 0.2472, 0.6491, 0.6856], ["P", "4e", 0.4229, 0.5477, 0.9513], ["Se", "4e", 0.1255, 0.1526, 0.0608], ["Se", "4e", 0.1483, 0.0537, 0.8811], ["Se", "4e", 0.1491, 0.2258, 0.7176], ["Se", "4e", 0.1578, 0.6498, 0.1077], ["Se", "4e", 0.1985, 0.5766, 0.9575], ["Se", "4e", 0.2242, 0.7487, 0.2698], ["Se", "4e", 0.4327, 0.1423, 0.3829], ["Se", "4e", 0.4739, 0.5356, 0.7025], ["Se", "4e", 0.4823, 0.1834, 0.053]], "relaxed_in": "r²SCAN+rVV10", "starting_structure": "a calculated one from the Materials Project"}, "ground_state": {"method": "r²SCAN+rVV10", "program": "our DFT code", "energy_above_hull_meV_per_atom": 0, "magnetic_order": "none"}, "notes_on_the_results": {"notes": ["Charges from +2 to −2 were calculated, in a supercell of 112 atoms whose images lie 12.1 Å apart. There, at one mean-value k-point, away from Γ, VASP relaxed 20 defect structures with PBEsol, and then, with r²SCAN+rVV10, the best at each charge that the defect held. A relaxation stops, often at its first step in the second functional, once it is predicted to gain under 4 meV more in the first or 8 meV in the second, and that gain is counted. One that runs out of steps may have up to 50 meV left. The size correction (after Kumagai and Oba) uses a static permittivity of 13 to 50 by axis. Of three sites it is on the one that is lowest at a charge of 0, by 0.03 and 0.10 eV in PBEsol. Its other charges were started only there, and on another site its levels may differ. Of the nine sites that Se has, only three were calculated.", "Aligned by the mean electrostatic potential, HSE06's valence-band top lies 0.24 eV below r²SCAN+rVV10's, and its conduction-band bottom 0.18 eV above r²SCAN+rVV10's, whose gap is 1.65 eV with the supercell's settings. These values leave out spin–orbit coupling, which narrows the ground state's gap by 0.04 eV. Unless it is said below, a deep level stays put while those edges move, so its depth changes by that edge's shift.", "At the level (+1/0) the hole is localised on a pair of Se that were 4.00 Å apart. Its energy is taken from the orbital that it empties, in the distorted cell with that orbital filled, since r²SCAN would spread it out, and moves with the valence-band top from r²SCAN to HSE06. The level (0/−2) is where those two charges cross, but the charge −1 may be stable between them, since its hole might trap itself in so polar a crystal, and no distortion that would trap it was calculated. The charge of 0 may not be stable at all, since the state at a charge of −1 may lie lower.", "At a charge of 0, it has 1 P at 1.49 Å, where Se had 1 P at 2.15 Å, and lies 0.7 Å off the site. At a charge of −2, it has 1 P at 1.56 Å, where Se had 1 P at 2.15 Å, and lies 1.1 Å off the site, and 2 Sb atoms have moved 0.8 to 0.9 Å off their sites. At a charge of +1 the defect has the localised hole. It is shared by two Se, which close from 4.00 to 3.40 Å and hold 40% and 34% of its orbital. Another bond of 3.07 Å, between one Sb and one Se, shortens by 0.23 Å.", "These further numbers aren't settled. A state at a charge of −1 isn't counted, since a carrier might trap itself more deeply. If it is counted, then by r²SCAN+rVV10's own states, at 0, −1 and −2, without the trapped one, the metastable (−1/−2) lies 0.70 eV above the valence-band top. The distortion that traps the hole costs 0.60 eV, so that its light would peak at 1.42 eV.", "O₂ is taken as no richer than at 1000 K and 1 bar, and all else is at 0 K. With the Fermi level less than 0.10 eV below the conduction-band bottom its energy is below zero, so it would form until it had pushed the Fermi level back.", "The level (+1/0) lies so near the valence-band top that the charge +1 may not be stable. An electron that might trap itself beside it wasn't sought. Only the nearest neighbours are listed, so longer bonds may be left out."]}, "run_times": {"this_property": ["Our DFT code, r²SCAN single point, 2 runs (56 atoms): 18 s (9 k-points) and 47 s (32 k-points) on 16 vCPUs (AMD EPYC).", "Our DFT code, r²SCAN single point with band energies, 4 runs (56 atoms): from 33 s (18 k-points, bands at 4 k-points) to 1.9 min (9 k-points, bands at 32 k-points) on 16 vCPUs, summing to 4.7 min.", "Our DFT code, HSE06 single point with band energies (56 atoms, 4 k-points, bands at 3 k-points): 2.7 h on 32 vCPUs (AMD EPYC).", "Our DFT code, r²SCAN DFPT Γ-point phonons, permittivity and Born charges with their ground state (56 atoms, 12 k-points, 24-point k-mesh for the density and further k-points of its own for the field's response): 22 min on 16 vCPUs (AMD EPYC).", "Our DFT code, r²SCAN DFPT Γ-point phonons with their ground state (56 atoms, 40 k-points): 34 min on 16 vCPUs (AMD EPYC).", "pydefect, finite-size charge corrections, 27 runs: 2 to 13 s each on 4 vCPUs, summing to 2.1 min.", "Its runs, timed or not, include those on the perfect crystal, and any on an element, but not those behind its hull of competing phases."]}}